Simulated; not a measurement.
{"formula": "Li6Au5Cd", "space_group": "Immm", "property": "Mössbauer parameters", "of": {"nucleus": "197Au"}, "method": {"name": "r²SCAN", "program": "dft", "known_error": "Those of linear gold(I) were 11 to 38% too small, and those of square-planar gold(III) up to 1.9 mm/s off, most of all where the measured one is near zero."}, "notes": ["Spin–orbit coupling is left out, which can move the gradients at and beside Au. In our tests it moved some heavy elements' by next to nothing, and Bi's in Bi₂Se₃ by over half.", "The line was fitted to shifts from −1.47 to +2.45 mm/s, so one outside that range may be further off."], "caution": "Some of these results are doubtful; see the notes after them.", "values": {"sites": {"Au1": {"isomer_shift_mm_per_s": null, "quadrupole_splitting_mm_per_s": -0.19, "Vzz_1e21_V_per_m2": -1.74, "asymmetry": 0.29, "Vzz_axis": "along c"}, "Au2": {"isomer_shift_mm_per_s": null, "quadrupole_splitting_mm_per_s": 0.41, "Vzz_1e21_V_per_m2": 3.77, "asymmetry": 0.33, "Vzz_axis": "along b"}, "Au3": {"isomer_shift_mm_per_s": null, "quadrupole_splitting_mm_per_s": 0.38, "Vzz_1e21_V_per_m2": 3.55, "asymmetry": 0.37, "Vzz_axis": "along b"}}}, "structure": {"cell": {"a": 4.364, "b": 6.365, "c": 13.068}, "sites": [["Li", "4g", 0, 0.2304, 0], ["Li", "8l", 0, 0.2602, 0.3277], ["Au", "2b", 0, 0.5, 0.5], ["Au", "4i", 0, 0, 0.1697], ["Au", "4j", 0.5, 0, 0.3407], ["Cd", "2c", 0.5, 0.5, 0]], "relaxed_in": "r²SCAN", "starting_structure": "a calculated one from the Alexandria database"}, "ground_state": {"method": "r²SCAN", "program": "dft", "energy_above_hull_meV_per_atom": 4, "magnetic_order": "none"}, "notes_on_the_results": {"notes": ["The parameters are for atoms at rest. Velocities are for the γ ray of 77.3 keV. The splitting has the sign of eQVzz, for the ground level's tabulated quadrupole moment Q of +547 mb (Stone, IAEA, INDC(NDS)-0833, 2021). A site's number counts its element's sites in the structure's order.", "At Au1 the isomer shift comes out as +4.79 mm/s.", "At Au1, a coarser mesh of k-points changes the quadrupole splitting by 0.01 mm/s.", "At Au2 the isomer shift comes out as +4.61 mm/s.", "At Au2, a coarser mesh of k-points changes the quadrupole splitting by 0.02 mm/s.", "At Au3 the isomer shift comes out as +4.65 mm/s.", "At Au3, a coarser mesh of k-points changes the quadrupole splitting by 0.03 mm/s.", "By Löwdin's projections in the DFT code, Au1's d orbitals hold 9.85 electrons, and dxy + dx²−y² − (dxz + dyz)/2 − dz² is 0.00, with z along the axis of Vzz; Au2's d orbitals hold 9.85 electrons, and dxy + dx²−y² − (dxz + dyz)/2 − dz² is −0.01, with z along the axis of Vzz; Au3's d orbitals hold 9.85 electrons, and dxy + dx²−y² − (dxz + dyz)/2 − dz² is −0.01, with z along the axis of Vzz. These counts move charge from anions to cations, so they compare only between sites with like neighbours, and to about 0.03 electron. A positive imbalance makes Vzz more positive, but uneven p orbitals, which aren't counted, often outweigh it.", "The isomer shift is against a source in Pt, from the density at the nucleus by a straight line that is fitted to the measured shifts of 12 sites. It misses those by nearly a fifth of their range, so the shift isn't given as a value."]}, "run_times": {"this_property": ["r²SCAN single point with electric field gradients (12 atoms, 1,080 k-points): 2.1 min on 4 vCPUs (Intel Xeon).", "r²SCAN single point with electric field gradients on a coarser k-mesh as a check (12 atoms, 480 k-points): 48 s on 4 vCPUs (Intel Xeon).", "r²SCAN single point (12 atoms, 480 k-points): 58 s on 4 vCPUs (Intel Xeon).", "Together these used 15 vCPU-minutes."]}}